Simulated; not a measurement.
{"formula": "CsNaS", "space_group": "P4/nmm", "property": "infrared spectrum", "method": {"name": "r²SCAN+rVV10, from the harmonic vibrations at Γ and the Born charges, with the response to a field in r²SCAN", "program": "dft", "known_error": "In our tests of r²SCAN on 200 measured infrared and Raman lines of 41 crystals, half of the frequencies were within 1.6% and nine in ten within 7%, soft ones worst, but no intensity was compared with a measurement."}, "notes": ["By symmetry, the optical modes are 2A1g + B1g + 3Eg, seen in Raman spectra alone; and 2A2u + 2Eu, seen in infrared spectra alone.", "Only a few kinds of bond are examined in naming a mode's motion, so it may also stretch others.", "The lines are at their harmonic, transverse frequencies. Stability away from Γ wasn't calculated. Intensities are areas, averaged over directions and for a mole of the formula as it's written. A relative one has the largest as 100, and is null where symmetry forbids the line. Brackets give the direction of the field that is absorbed. Only the main shares of the kinetic energy are given.", "The remaining notes are on the crystal's structure and ground state.", "The gap in r²SCAN+rVV10 is typically 20 to 30% too narrow, by our tests."], "caution": "The crystal's structure or ground state is in some doubt; see the notes after the results.", "values": {"infrared_active_lines": 4, "strongest_line_cm-1": 198, "its_intensity_km_per_mol": 345, "total_intensity_km_per_mol": 580, "highest_polar_longitudinal_frequency_cm-1": 269, "lines": [{"frequency_cm-1": 56, "symmetry": "Eg", "relative_intensity": null, "raman_active": true, "kinetic_energy": "Cs 99%"}, {"frequency_cm-1": 71, "symmetry": "A1g", "relative_intensity": null, "raman_active": true, "kinetic_energy": "Cs 99%"}, {"frequency_cm-1": 82, "symmetry": "Eu (⊥ c)", "relative_intensity": 15, "raman_active": false, "kinetic_energy": "Na 36%, S 35%, Cs 29%"}, {"frequency_cm-1": 112, "symmetry": "A2u (∥ c)", "relative_intensity": 18, "raman_active": false, "kinetic_energy": "S 55%, Cs 28%, Na 17%"}, {"frequency_cm-1": 145, "symmetry": "Eg", "relative_intensity": null, "raman_active": true, "kinetic_energy": "S 75%, Na 24%"}, {"frequency_cm-1": 159, "symmetry": "B1g", "relative_intensity": null, "raman_active": true, "kinetic_energy": "Na 100%", "motion": "stretches Na–S"}, {"frequency_cm-1": 190, "symmetry": "A1g", "relative_intensity": null, "raman_active": true, "kinetic_energy": "S 99%"}, {"frequency_cm-1": 198, "symmetry": "Eu (⊥ c)", "relative_intensity": 100, "raman_active": false, "kinetic_energy": "Na 52%, S 48%", "motion": "stretches Na–S"}, {"frequency_cm-1": 216, "symmetry": "Eg", "relative_intensity": null, "raman_active": true, "kinetic_energy": "Na 76%, S 24%", "motion": "stretches Na–S"}, {"frequency_cm-1": 223, "symmetry": "A2u (∥ c)", "relative_intensity": 35, "raman_active": false, "kinetic_energy": "Na 71%, S 28%", "motion": "stretches Na–S"}]}, "structure": {"origin_choice": 2, "cell": {"a": 4.763, "c": 7.806}, "sites": [["Cs", "2c", 0.25, 0.25, 0.3523], ["Na", "2a", 0.75, 0.25, 0], ["S", "2c", 0.25, 0.25, 0.8078]], "relaxed_in": "r²SCAN+rVV10", "starting_structure": "a measured one from the Crystallography Open Database"}, "ground_state": {"method": "r²SCAN+rVV10", "program": "dft", "energy_above_hull_meV_per_atom": 0, "magnetic_order": "none"}, "notes_on_the_results": {"notes": ["The Born charges, as means over directions and each element's atoms, are 1.21 for Cs, 0.96 for Na and −2.17 for S.", "The remaining notes are on the crystal's structure and ground state.", "Learned potentials relaxed some other structures of this formula and put them higher, and DFT didn't calculate them, so one may still be lower."]}, "run_times": {"this_property": ["r²SCAN+rVV10 finite-difference Γ-point phonons with their ground state (6 atoms, 75 k-points): 22 s on 16 vCPUs (Intel Xeon).", "r²SCAN DFPT permittivity and Born charges with their ground state (6 atoms, 75 k-points, further k-points of its own for the field's response): 17 s on 4 vCPUs (AMD EPYC).", "Together these used 7.0 vCPU-minutes."]}}